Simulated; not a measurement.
{"formula": "Ti2AlC", "space_group": "P6_3/mmc", "property": "sound speeds, the Debye temperature, and rough estimates of the thermal conductivity", "method": {"name": "Christoffel's equation for sound, starting from the crystal as relaxed in r²SCAN", "program": "dft", "run_in": "r²SCAN", "by_quantity": ["Debye temperature, longitudinal speed of sound, transverse speed of sound: r²SCAN, from the elastic constants"], "in_general": "The elastic constants, from strained cells in the ground state's own method, give the speeds and the Debye temperature. Cahill's model gives the conductivity of a glass, and Slack's formula a rough one for the crystal, with no scattering calculated and the anharmonicity guessed from Poisson's ratio. In our test on 51 measured crystals, with r²SCAN's elastic constants, Slack's was typically off by a factor of 2.6, either way. The ground state's own program gives the stresses. Our own scripts fit the elastic constants to them, and apply the published formulas."}, "structure": {"cell": {"a": 3.055, "c": 13.717}, "sites": [["Ti", "4f", "1/3", "2/3", 0.5834], ["Al", "2c", "1/3", "2/3", 0.25], ["C", "2a", 0, 0, 0]], "relaxed_in": "r²SCAN", "starting_structure": "a calculated one from the Materials Project"}, "values": {"longitudinal_sound_speed_of_a_polycrystal_in_km/s": 8.78, "shear_sound_speed_of_a_polycrystal_in_km/s": 5.53, "Debye_mean_of_the_sound_speeds_in_km/s": 6.08, "highest_sound_speed_in_any_direction_in_km/s": 8.97, "lowest_sound_speed_in_any_direction_in_km/s": 5.42, "acoustic_impedance_of_a_polycrystal_in_MRayl": 35.4, "Debye_temperature_from_the_elastic_constants_in_K": 754, "least_lattice_thermal_conductivity_at_300_K_by_Cahill's_model_in_W/(m_K)": 1.4, "lattice_thermal_conductivity_at_300_K_by_Slack's_formula_in_W/(m_K)": null}, "notes_on_the_results": {"notes": ["Sound, from the elastic constants by the DFT code's r²SCAN: in a polycrystal 8.78 km/s lengthwise and 5.53 in shear, from a bulk modulus of 147 GPa, a shear modulus of 123 GPa and a density of 4.04 g/cm³. Its acoustic impedance is 35.4 MRayl.", "The three waves' speeds in km/s are 8.97, 5.67 and 5.42 along a; 8.52, 5.42 and 5.42 along c. Over all directions they range from 5.42 to 8.97.", "Debye temperature: 754 K, from a mean speed of 6.08 km/s, which is over the single crystal's directions and weights the slowest waves most.", "Cahill's model gives 1.40 W/(m K) at 300 K for the conductivity that its lattice would have as a glass, which is roughly the least that it could have.", "In r²SCAN it is a metal, whose electrons carry and scatter heat, so Slack's estimate is left out."]}, "run_times": {"this_calculation": ["r²SCAN relaxation in a fixed cell for the elastic constants, 4 runs (8 atoms, 2,420 k-points): from 18 s (3 steps) to 90 s (5 steps) on 16 vCPUs (AMD EPYC), summing to 3.2 min."]}}